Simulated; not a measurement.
{"series": "Responses to fields and strains: AlN with 2 B on cation sites and 2 X on cation sites, in a cell of 48 formula units, stress-free", "what_changes": "the element X", "about": "These values are gathered from the members' own records, and the series may have further members that aren't given here. A pair of members is compared in the methods that have both. The methods disagree on it if two put it in opposite orders, each by more than any stated margin, and it's otherwise too close to tell if one is within that margin. Signs are counted likewise. A percentage is null where the mean size is within the margin. Agreement between methods doesn't show that they're right.", "quantities": [{"quantity": "the wurtzite phase's static permittivity along c", "methods_and_checks": ["DFT, for one domain at 0 K, from structures that the learned potential PET-MAD proposed. Each functional has its own relaxations. Against measurements, the static permittivity of stress-free cells in r²SCAN+rVV10 had errors of −35 to +15% (9 values) in AlN and its alloys."], "members": [{"member": "Y", "r²SCAN+rVV10": 9.74, "r²SCAN": 9.78, "PBEsol": 10.39, "LDA": 10.11, "HSE06": 9.7}, {"member": "La", "r²SCAN+rVV10": 10.6, "r²SCAN": 10.63, "PBEsol": 11.24, "LDA": 10.99, "HSE06": 10.43}, {"member": "Lu", "r²SCAN+rVV10": 9.58, "r²SCAN": 9.61, "PBEsol": 10.21, "LDA": 9.94, "HSE06": 9.55}, {"member": "Gd", "r²SCAN+rVV10": 9.8, "r²SCAN": 9.83, "PBEsol": 10.43, "LDA": 10.16, "HSE06": 9.75}], "agreement": {"margin": 0.05, "all methods": {"on_each_member's_sign": {"agree": 4, "disagree": 0}, "on_each_pair's_order": {"agree": 5, "disagree": 0, "too_close_to_tell": 1}}, "r²SCAN against r²SCAN+rVV10": {"on_each_member's_sign": {"agree": 4, "disagree": 0}, "on_each_pair's_order": {"agree": 5, "disagree": 0, "too_close_to_tell": 1}, "mean_difference": 0.0325, "mean_absolute_difference_as_percent_of_the_mean_size": 0.3, "mean_absolute_difference_in_changes_between_members_as_percent_of_their_mean_size": 1.0}, "PBEsol against r²SCAN+rVV10": {"on_each_member's_sign": {"agree": 4, "disagree": 0}, "on_each_pair's_order": {"agree": 5, "disagree": 0, "too_close_to_tell": 1}, "mean_difference": 0.638, "mean_absolute_difference_as_percent_of_the_mean_size": 6.4, "mean_absolute_difference_in_changes_between_members_as_percent_of_their_mean_size": 2.2}, "LDA against r²SCAN+rVV10": {"on_each_member's_sign": {"agree": 4, "disagree": 0}, "on_each_pair's_order": {"agree": 5, "disagree": 0, "too_close_to_tell": 1}, "mean_difference": 0.37, "mean_absolute_difference_as_percent_of_the_mean_size": 3.7, "mean_absolute_difference_in_changes_between_members_as_percent_of_their_mean_size": 3.2}, "HSE06 against r²SCAN+rVV10": {"on_each_member's_sign": {"agree": 4, "disagree": 0}, "on_each_pair's_order": {"agree": 5, "disagree": 0, "too_close_to_tell": 1}, "mean_difference": -0.0725, "mean_absolute_difference_as_percent_of_the_mean_size": 0.7, "mean_absolute_difference_in_changes_between_members_as_percent_of_their_mean_size": 13.8}}}, {"quantity": "the wurtzite phase's e33, in C/m²", "methods_and_checks": ["DFT, for one domain at 0 K, from structures that the learned potential PET-MAD proposed. Each functional has its own relaxations. Against measurements, the constants e of stress-free cells in r²SCAN+rVV10 had errors of −13 to +24% (14 values) in AlN and its alloys."], "members": [{"member": "Y", "r²SCAN+rVV10": 1.54, "r²SCAN": 1.5, "PBEsol": 1.62, "LDA": 1.69, "HSE06": 1.57}, {"member": "La", "r²SCAN+rVV10": 1.57, "r²SCAN": 1.52, "PBEsol": 1.64, "LDA": 1.72, "HSE06": 1.57}, {"member": "Lu", "r²SCAN+rVV10": 1.52, "r²SCAN": 1.47, "PBEsol": 1.6, "LDA": 1.66, "HSE06": 1.55}, {"member": "Gd", "r²SCAN+rVV10": 1.51, "r²SCAN": 1.46, "PBEsol": 1.59, "LDA": 1.65, "HSE06": 1.53}], "agreement": {"margin": 0.015, "all methods": {"on_each_member's_sign": {"agree": 4, "disagree": 0}, "on_each_pair's_order": {"agree": 4, "disagree": 0, "too_close_to_tell": 2}}, "r²SCAN against r²SCAN+rVV10": {"on_each_member's_sign": {"agree": 4, "disagree": 0}, "on_each_pair's_order": {"agree": 5, "disagree": 0, "too_close_to_tell": 1}, "mean_difference": -0.0475, "mean_absolute_difference_as_percent_of_the_mean_size": 3.1, "mean_absolute_difference_in_changes_between_members_as_percent_of_their_mean_size": 15.0}, "PBEsol against r²SCAN+rVV10": {"on_each_member's_sign": {"agree": 4, "disagree": 0}, "on_each_pair's_order": {"agree": 5, "disagree": 0, "too_close_to_tell": 1}, "mean_difference": 0.0775, "mean_absolute_difference_as_percent_of_the_mean_size": 5.0, "mean_absolute_difference_in_changes_between_members_as_percent_of_their_mean_size": 15.0}, "LDA against r²SCAN+rVV10": {"on_each_member's_sign": {"agree": 4, "disagree": 0}, "on_each_pair's_order": {"agree": 5, "disagree": 0, "too_close_to_tell": 1}, "mean_difference": 0.145, "mean_absolute_difference_as_percent_of_the_mean_size": 9.4, "mean_absolute_difference_in_changes_between_members_as_percent_of_their_mean_size": 20.0}, "HSE06 against r²SCAN+rVV10": {"on_each_member's_sign": {"agree": 4, "disagree": 0}, "on_each_pair's_order": {"agree": 4, "disagree": 0, "too_close_to_tell": 2}, "mean_difference": 0.02, "mean_absolute_difference_as_percent_of_the_mean_size": 1.3, "mean_absolute_difference_in_changes_between_members_as_percent_of_their_mean_size": 50.0}}}, {"quantity": "the wurtzite phase's d33 with its plane clamped, in pm/V", "methods_and_checks": ["DFT, for one domain at 0 K, from structures that the learned potential PET-MAD proposed. Each functional has its own relaxations. Against measurements, the constants d of stress-free cells in r²SCAN+rVV10 had errors of −22 to +28% (9 values) in AlN and its alloys."], "members": [{"member": "Y", "r²SCAN+rVV10": 4.21, "r²SCAN": 4.1, "PBEsol": 4.8, "LDA": 4.77, "HSE06": 4.32}, {"member": "La", "r²SCAN+rVV10": 4.3, "r²SCAN": 4.17, "PBEsol": 4.85, "LDA": 4.84, "HSE06": 4.32}, {"member": "Lu", "r²SCAN+rVV10": 4.12, "r²SCAN": 4.0, "PBEsol": 4.68, "LDA": 4.64, "HSE06": 4.24}, {"member": "Gd", "r²SCAN+rVV10": 4.09, "r²SCAN": 3.97, "PBEsol": 4.66, "LDA": 4.62, "HSE06": 4.19}], "agreement": {"margin": 0.05, "all methods": {"on_each_member's_sign": {"agree": 4, "disagree": 0}, "on_each_pair's_order": {"agree": 4, "disagree": 0, "too_close_to_tell": 2}}, "r²SCAN against r²SCAN+rVV10": {"on_each_member's_sign": {"agree": 4, "disagree": 0}, "on_each_pair's_order": {"agree": 5, "disagree": 0, "too_close_to_tell": 1}, "mean_difference": -0.12, "mean_absolute_difference_as_percent_of_the_mean_size": 2.9, "mean_absolute_difference_in_changes_between_members_as_percent_of_their_mean_size": 8.3}, "PBEsol against r²SCAN+rVV10": {"on_each_member's_sign": {"agree": 4, "disagree": 0}, "on_each_pair's_order": {"agree": 4, "disagree": 0, "too_close_to_tell": 2}, "mean_difference": 0.567, "mean_absolute_difference_as_percent_of_the_mean_size": 13.6, "mean_absolute_difference_in_changes_between_members_as_percent_of_their_mean_size": 18.1}, "LDA against r²SCAN+rVV10": {"on_each_member's_sign": {"agree": 4, "disagree": 0}, "on_each_pair's_order": {"agree": 5, "disagree": 0, "too_close_to_tell": 1}, "mean_difference": 0.537, "mean_absolute_difference_as_percent_of_the_mean_size": 12.9, "mean_absolute_difference_in_changes_between_members_as_percent_of_their_mean_size": 18.1}, "HSE06 against r²SCAN+rVV10": {"on_each_member's_sign": {"agree": 4, "disagree": 0}, "on_each_pair's_order": {"agree": 4, "disagree": 0, "too_close_to_tell": 2}, "mean_difference": 0.0875, "mean_absolute_difference_as_percent_of_the_mean_size": 2.1, "mean_absolute_difference_in_changes_between_members_as_percent_of_their_mean_size": 43.1}}}, {"quantity": "the wurtzite phase's thickness coupling kt², in %", "methods_and_checks": ["DFT, for one domain at 0 K, from structures that the learned potential PET-MAD proposed. Each functional has its own relaxations. Against measurements, the coupling of stress-free cells in r²SCAN+rVV10 had errors of −4 to +94% (7 values) in AlN and its alloys."], "members": [{"member": "Y", "r²SCAN+rVV10": 7.0, "r²SCAN": 6.6, "PBEsol": 7.8, "LDA": 8.2, "HSE06": 7.3}, {"member": "La", "r²SCAN+rVV10": 6.7, "r²SCAN": 6.3, "PBEsol": 7.4, "LDA": 7.9, "HSE06": 6.8}, {"member": "Lu", "r²SCAN+rVV10": 6.9, "r²SCAN": 6.5, "PBEsol": 7.6, "LDA": 8.0, "HSE06": 7.2}, {"member": "Gd", "r²SCAN+rVV10": 6.6, "r²SCAN": 6.2, "PBEsol": 7.4, "LDA": 7.8, "HSE06": 6.9}], "agreement": {"margin": 0.15, "all methods": {"on_each_member's_sign": {"agree": 4, "disagree": 0}, "on_each_pair's_order": {"agree": 3, "disagree": 0, "too_close_to_tell": 3}}, "r²SCAN against r²SCAN+rVV10": {"on_each_member's_sign": {"agree": 4, "disagree": 0}, "on_each_pair's_order": {"agree": 4, "disagree": 0, "too_close_to_tell": 2}, "mean_difference": -0.4, "mean_absolute_difference_as_percent_of_the_mean_size": 5.9, "mean_absolute_difference_in_changes_between_members_as_percent_of_their_mean_size": 0.0}, "PBEsol against r²SCAN+rVV10": {"on_each_member's_sign": {"agree": 4, "disagree": 0}, "on_each_pair's_order": {"agree": 4, "disagree": 0, "too_close_to_tell": 2}, "mean_difference": 0.75, "mean_absolute_difference_as_percent_of_the_mean_size": 11.0, "mean_absolute_difference_in_changes_between_members_as_percent_of_their_mean_size": 28.6}, "LDA against r²SCAN+rVV10": {"on_each_member's_sign": {"agree": 4, "disagree": 0}, "on_each_pair's_order": {"agree": 3, "disagree": 0, "too_close_to_tell": 3}, "mean_difference": 1.17, "mean_absolute_difference_as_percent_of_the_mean_size": 17.3, "mean_absolute_difference_in_changes_between_members_as_percent_of_their_mean_size": 21.4}, "HSE06 against r²SCAN+rVV10": {"on_each_member's_sign": {"agree": 4, "disagree": 0}, "on_each_pair's_order": {"agree": 4, "disagree": 0, "too_close_to_tell": 2}, "mean_difference": 0.25, "mean_absolute_difference_as_percent_of_the_mean_size": 3.7, "mean_absolute_difference_in_changes_between_members_as_percent_of_their_mean_size": 42.9}}}, {"quantity": "the wurtzite phase's C33, in GPa", "methods_and_checks": ["DFT, for one domain at 0 K, from structures that the learned potential PET-MAD proposed. Each functional has its own relaxations. Against measurements, the stiffness of stress-free cells in r²SCAN+rVV10 had errors of −16 to +14% (19 values) in AlN and its alloys."], "members": [{"member": "Y", "r²SCAN+rVV10": 366.0, "r²SCAN": 365.0, "PBEsol": 338.0, "LDA": 353.0, "HSE06": 363.0}, {"member": "La", "r²SCAN+rVV10": 366.0, "r²SCAN": 365.0, "PBEsol": 339.0, "LDA": 354.0, "HSE06": 364.0}, {"member": "Lu", "r²SCAN+rVV10": 369.0, "r²SCAN": 368.0, "PBEsol": 341.0, "LDA": 357.0, "HSE06": 365.0}, {"member": "Gd", "r²SCAN+rVV10": 368.0, "r²SCAN": 367.0, "PBEsol": 340.0, "LDA": 356.0, "HSE06": 365.0}], "agreement": {"margin": 1.5, "all methods": {"on_each_member's_sign": {"agree": 4, "disagree": 0}, "on_each_pair's_order": {"agree": 2, "disagree": 0, "too_close_to_tell": 4}}, "r²SCAN against r²SCAN+rVV10": {"on_each_member's_sign": {"agree": 4, "disagree": 0}, "on_each_pair's_order": {"agree": 4, "disagree": 0, "too_close_to_tell": 2}, "mean_difference": -1.0, "mean_absolute_difference_as_percent_of_the_mean_size": 0.3, "mean_absolute_difference_in_changes_between_members_as_percent_of_their_mean_size": 0.0}, "PBEsol against r²SCAN+rVV10": {"on_each_member's_sign": {"agree": 4, "disagree": 0}, "on_each_pair's_order": {"agree": 3, "disagree": 0, "too_close_to_tell": 3}, "mean_difference": -27.8, "mean_absolute_difference_as_percent_of_the_mean_size": 7.6, "mean_absolute_difference_in_changes_between_members_as_percent_of_their_mean_size": 27.3}, "LDA against r²SCAN+rVV10": {"on_each_member's_sign": {"agree": 4, "disagree": 0}, "on_each_pair's_order": {"agree": 4, "disagree": 0, "too_close_to_tell": 2}, "mean_difference": -12.2, "mean_absolute_difference_as_percent_of_the_mean_size": 3.3, "mean_absolute_difference_in_changes_between_members_as_percent_of_their_mean_size": 27.3}, "HSE06 against r²SCAN+rVV10": {"on_each_member's_sign": {"agree": 4, "disagree": 0}, "on_each_pair's_order": {"agree": 2, "disagree": 0, "too_close_to_tell": 4}, "mean_difference": -3.0, "mean_absolute_difference_as_percent_of_the_mean_size": 0.8, "mean_absolute_difference_in_changes_between_members_as_percent_of_their_mean_size": 54.5}}}]}